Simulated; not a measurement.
{"material": "amorphous La₂Hf₂O₇", "nominal_atomic_percent": {"Hf": 18.18, "La": 18.18, "O": 63.64}, "how_its_cells_were_made": "The learned potential PET-MAD-S 1.6 cooled 6 melts of about 99 atoms (starting temperature 4400 to 4500 K) at 96 to 300 K/ps, with its pressure corrected to DFT's, to 45% of their starting temperature, and then to 300 K in a few ps. VASP, in r²SCAN+rVV10 without spin, then relaxed each glass's atoms and volume at 0 K. Springs kept the hot anions from pairing. So fast a quench leaves more disorder than a real glass has, and the composition may really crystallise or unmix.", "cell": "Number 2 of 6. One cell's values scatter about the glass's.", "atoms_in_the_cell": {"Hf": 18, "La": 18, "O": 63}, "structure": {"method": "A learned potential's quench, last relaxed in r²SCAN+rVV10 by our DFT code.", "cubic_cell_side_angstrom": 11.396, "positions_angstrom": {"Hf": [[2.03, 8.94, 10.72], [8.75, 7.55, 5.2], [5.43, 2.44, 0.67], [4.49, 0.44, 2.95], [4.28, 3.32, 9.2], [9.43, 3.66, 8.17], [5.72, 6.26, 4.32], [1.89, 0.52, 1.11], [4.22, 9.12, 5.51], [10.08, 1.17, 3.14], [6.61, 4.69, 6.94], [1.09, 4.59, 8.4], [3.8, 6.46, 7.89], [11.02, 5.02, 3.18], [7.07, 9.45, 7.57], [11.27, 2.95, 5.67], [1.82, 9.22, 7.48], [8.36, 7.23, 1.51]], "La": [[7.74, 3.49, 2.99], [6.25, 1.49, 5.7], [5.63, 8.92, 0.26], [7.93, 0.97, 9.19], [0.96, 6.76, 5.48], [2.99, 5.28, 1.47], [7.22, 5.18, 10.49], [0.53, 9.11, 3.08], [2.13, 0.36, 5.3], [9.92, 7.47, 8.75], [4.31, 11.15, 9.06], [3.47, 3.85, 5.33], [11.31, 6.49, 0.32], [9.83, 10.85, 6.1], [10.66, 2.67, 0.13], [7.46, 10.21, 3.27], [10.0, 10.09, 0.23], [0.71, 1.0, 8.73]], "O": [[10.94, 4.57, 6.96], [10.37, 8.81, 4.87], [2.31, 7.26, 0.45], [10.13, 6.13, 4.67], [0.37, 1.41, 2.02], [8.97, 6.74, 10.91], [7.61, 7.53, 3.45], [11.33, 3.19, 9.21], [6.86, 3.78, 0.91], [6.33, 9.67, 9.55], [11.39, 8.56, 10.37], [9.35, 5.37, 1.97], [3.7, 1.49, 1.29], [10.1, 1.93, 7.14], [1.03, 10.09, 0.85], [2.97, 7.94, 9.06], [8.35, 0.89, 4.38], [7.64, 2.9, 7.39], [7.37, 6.0, 5.53], [4.94, 3.23, 7.28], [0.11, 5.85, 9.45], [5.52, 5.39, 8.68], [0.6, 10.78, 6.94], [11.31, 1.04, 4.81], [8.75, 3.25, 10.0], [3.98, 1.72, 4.59], [7.88, 9.19, 1.03], [9.02, 1.99, 1.68], [4.85, 5.78, 6.1], [0.69, 4.48, 1.41], [5.41, 8.44, 6.99], [7.76, 9.59, 5.51], [6.37, 0.04, 7.52], [3.44, 10.52, 6.94], [8.28, 5.31, 8.17], [2.3, 5.38, 6.9], [1.23, 1.46, 10.94], [10.07, 3.28, 3.93], [2.56, 11.15, 2.98], [2.95, 4.86, 9.21], [1.07, 4.28, 4.53], [4.39, 5.13, 3.31], [10.25, 8.07, 1.63], [3.11, 1.82, 8.94], [3.0, 7.74, 6.52], [5.71, 1.84, 10.14], [1.58, 2.48, 6.6], [0.93, 6.66, 3.04], [5.58, 10.52, 1.9], [8.85, 10.37, 8.22], [1.9, 10.34, 9.19], [4.81, 7.93, 4.02], [6.3, 3.76, 4.99], [8.37, 7.86, 7.18], [9.95, 0.64, 10.33], [0.29, 7.94, 7.34], [6.01, 1.8, 2.58], [4.33, 3.92, 11.31], [3.61, 10.13, 11.18], [5.19, 10.75, 4.6], [6.5, 6.75, 0.8], [9.92, 10.65, 2.63], [2.05, 9.31, 5.01]]}}, "density": {"method": "The volume that VASP's r²SCAN+rVV10 gave after the learned potential's quench.", "known_error": "It was 4% from the measured density (root mean square) in 45 oxide glasses and dense films.", "g_per_cm3": 7.54}, "thermal_conductivity": {"method": "Calculated by the harmonic theory of Allen and Feldman, in r²SCAN+rVV10 without spin, by our plane-wave PAW DFT code. That relaxed the cell's atoms again at its volume, to 0.003 eV/Å, and found its force constants by perturbation theory, at 500 eV and Γ. They were interpolated to 4×4×4 wavevectors, with the long-ranged forces of the Born charges. A mode's diffusivity sums its couplings to the others by the heat flux, and we gave that sum's delta function a Gaussian's standard deviation of 0.94 meV, which is four spacings of the lower half of the modes. The modes have Bose–Einstein statistics, and the structure is frozen at every temperature. Anharmonicity, the long free paths of sound waves, any electrons' heat and a film's interfaces are left out.", "known_error": "It usually reads low, and it failed its check on films. For about 55 bulk oxide glasses at room temperature, it gave a median 0.8 of the measured value, and 0.65 to 1.1 for eight in ten. About a quarter of those were measured as diffusivities, which we multiplied by our own heat capacities. For 19 oxide and nitride films the median was 0.8 too, but that range was 0.5 to 1.6, and it predicted the changes between one laboratory's films no better than assuming none. In–Zn and In–Ga–Zn oxides read 0.45 to 0.75, and no oxide of Hf or Zr could be checked. Other temperatures are nearly unchecked, and the cold values can be much lower still, as Si₃N₄'s was at 100 K.", "at_300_k_w_per_m_k": 0.745, "along_x_y_and_z_at_300_k_w_per_m_k": [0.741, 0.723, 0.77], "by_temperature_w_per_m_k": {"100 K": 0.411, "150 K": 0.547, "200 K": 0.64, "250 K": 0.702, "300 K": 0.745, "400 K": 0.795, "500 K": 0.822, "600 K": 0.837}}, "dielectric_response": {"method": "Perturbation theory in r²SCAN+rVV10 by our DFT code, on a shifted 2×2×2 mesh, with the ions' part from the harmonic modes at Γ. One soft mode can dominate that part in a cell.", "known_error": "These weren't themselves checked against measurements. In 356 oxide cells both constants were a median 2% above those of a method in VASP, whose static constant erred by about 25% against measured oxides. That one was 1.6 to 1.8 times too high for five of nine films with much La or Zr, and only 0.4 to 0.6 of the four highest measured constants, those of Nb₂O₅, SrTa₂O₆, LaLuO₃ and a bismuth borate.", "electronic_dielectric_constant": 4.2, "static_dielectric_constant": 22.1, "mean_born_charges_e": {"Hf": 4.79, "La": 4.16, "O": -2.56}}, "notes_on_the_results": {"remarks": ["1 of the 6 melts showed Bragg peaks at first, and ended amorphous only when cooled again, faster."]}, "run_times": ["r²SCAN+rVV10 relaxation, perturbation theory with a field and Allen–Feldman sums in our DFT code (99 atoms): 975 s on 16 vCPUs (AMD EPYC)."]}